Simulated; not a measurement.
{"formula": "Rb4PmAc3O8", "space_group": "R-3m", "property": "effective masses", "method": {"name": "r²SCAN without spin–orbit coupling or phonons, as the bare bands' conductivity masses, averaged over each edge's carriers at 300 K", "program": "Our DFT code and BoltzTraP2 26.3.1", "known_error": "We have no test with 4f electrons in the core, and in our tests against HSE06 with spin–orbit coupling, r²SCAN's mean masses were 8% off for the electrons of 12 semiconductors and 13% off for the holes of nine, which were mostly too light."}, "notes": ["A carrier's mass is the harmonic mean over directions.", "The distance to the next band is the least at one k-point, among the states within 0.1 eV of the edge.", "Spin–orbit coupling on its heavy atoms can change the masses markedly.", "Real 4f levels, which are left out, can lie within the gap, and then take the place of a band edge.", "The calculated cell is nearly 4 copies of a smaller one. That folds the bands, so the next band can be the same one, brought from another wavevector.", "The remaining notes are on the crystal's structure and ground state.", "Pm is calculated as trivalent, with its 4f electrons held in the core, so their moment and levels are left out. Its PAW file is pslibrary's, regenerated with an added f projector that was set by agreement with VASP.", "The gap in r²SCAN is usually too narrow, but the 4f levels that are left out, above all Pr's and Tb's, can really lie inside a wide gap, and make the real one narrower still.", "With spin–orbit coupling a gap in r²SCAN is usually too narrow, so it needn't be nearer the real one than the gap without.", "The ground state's values with spin–orbit coupling are our DFT code's without it, plus the changes that VASP finds in r²SCAN, since our DFT code can't add it with our PAW files that hold 4f electrons in the core."], "caution": "The crystal's structure or ground state is in some doubt; see the notes after the results.", "structure": {"cell": {"a": 7.618, "c": 19.726}, "sites": [["Rb", "3a", 0, 0, 0], ["Rb", "9e", 0.5, 0, 0], ["Pm", "3b", 0, 0, 0.5], ["Ac", "9d", 0.5, 0, 0.5], ["O", "6c", 0, 0, 0.2294], ["O", "18h", 0.1604, 0.8396, 0.5614]], "relaxed_in": "r²SCAN", "starting_structure": "a calculated one from the Alexandria database"}, "values": {"electron_mass_mₑ": 0.45, "electron_masses_by_direction_mₑ": {"in the ab plane": 0.44, "along c": 0.47}, "electron_density_of_states_mass_mₑ": 0.45, "effective_density_of_conduction_states_at_300_K_per_cm3": 7.5e+18, "distance_to_the_next_conduction_band_eV": 0.06, "hole_mass_mₑ": 1.5, "hole_masses_by_direction_mₑ": {"in the ab plane": 1.2, "along c": 2.9}, "hole_density_of_states_mass_mₑ": 2.5, "effective_density_of_valence_states_at_300_K_per_cm3": 1e+20, "distance_to_the_next_valence_band_eV": 0.0}, "ground_state": {"method": "r²SCAN", "program": "our DFT code", "energy_above_hull_meV_per_atom": 11, "magnetic_order_without_4f_moments": "none"}, "notes_on_the_results": {"notes": ["Two bands meet at the valence top, to within 5 meV.", "The remaining notes are on the crystal's structure and ground state.", "The ground state's band edges weren't searched for again with spin–orbit coupling, so its gap with that may be too wide."]}, "run_times": {"this_property": ["Our DFT code, r²SCAN single point with band energies (16 atoms, 3×3×3 k-mesh, bands at 28 k-points): 27 s on 4 vCPUs (Intel Xeon).", "Our DFT code, r²SCAN single point with band energies, 4 runs (16 atoms, 3×3×3 k-mesh): from 13 s (bands at 125 k-points) to 64 s (bands at 320 k-points) on 16 vCPUs, summing to 1.9 min.", "BoltzTraP2, band interpolation and Boltzmann transport (16 atoms, 11 bands, 188 irreducible k-points): 5 s on 4 vCPUs (AMD EPYC).", "Together these used 32 vCPU-minutes."]}}